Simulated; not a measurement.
{"formula": "C46H26Cl6", "space_group": "P-1", "property": "relaxed structure and formation energy", "method": {"name": "r²SCAN+rVV10", "program": "dft", "known_error": "On molecular and organic crystals with hydrogen in our tests, none with a Hubbard U, it put 14 formation energies 0.1 eV per atom below their measured enthalpies, and made volumes 5% too small, on average. Its competing phases and elements may have used any of our builds. Put on one zero, their energies agreed within 0.13 meV per atom in nine of ten, but about one magnetic run in fifty ended in another state."}, "notes": ["The hull is built from a list of measured and predicted phases of these elements, in the same method. Most of those were relaxed by a learned potential and then loosely by DFT, which in a few left the potential's cell as it was.", "The formation energy leaves out zero-point energy, which matters with so much hydrogen.", "The cohesive energy is relative to free atoms, and not to free molecules.", "An organic compound can lie far above the hull and still keep, since its bonds change only over high barriers.", "The groups are judged by their atoms' distances, and leave out bonds to metals.", "A label such as C1 counts that element's sites, in the structure's order.", "The formation energy is relative to graphite, H₂ molecules and Cl₂ molecules.", "Our list of phases has no other structure of this formula, so none was compared."], "caution": "Some of these results are doubtful; see the notes after them.", "structure": {"cell": {"a": 8.93, "b": 9.79, "c": 11.288, "alpha": 107.76, "beta": 111.5, "gamma": 91.93}, "sites": [["C", "2i", 0.0381, 0.1464, 0.4092], ["C", "2i", 0.0513, 0.0002, 0.3774], ["C", "2i", 0.0697, 0.6438, 0.5806], ["C", "2i", 0.0737, 0.2517, 0.7416], ["C", "2i", 0.0758, 0.7085, 0.32], ["C", "2i", 0.09, 0.1038, 0.7149], ["C", "2i", 0.0994, 0.3939, 0.5098], ["C", "2i", 0.1086, 0.8016, 0.6438], ["C", "2i", 0.1676, 0.2598, 0.5033], ["C", "2i", 0.1696, 0.5379, 0.5909], ["C", "2i", 0.1867, 0.8458, 0.1025], ["C", "2i", 0.2037, 0.9613, 0.4434], ["C", "2i", 0.2124, 0.8119, 0.4128], ["C", "2i", 0.2376, 0.0511, 0.7696], ["C", "2i", 0.2473, 0.9037, 0.7367], ["C", "2i", 0.3189, 0.2217, 0.5665], ["C", "2i", 0.3344, 0.0755, 0.5385], ["C", "2i", 0.3429, 0.5751, 0.6867], ["C", "2i", 0.3305, 0.3653, 0.1317], ["C", "2i", 0.3832, 0.5871, 0.8215], ["C", "2i", 0.3697, 0.375, 0.2655], ["C", "2i", 0.4677, 0.5959, 0.6444], ["C", "2i", 0.4545, 0.3837, 0.0885], ["H", "2i", 0.0852, 0.5939, 0.2976], ["H", "2i", 0.1058, 0.8463, 0.1546], ["H", "2i", 0.1788, 0.335, 0.8104], ["H", "2i", 0.204, 0.3425, 0.0614], ["H", "2i", 0.2739, 0.3585, 0.2999], ["H", "2i", 0.2865, 0.5747, 0.8557], ["H", "2i", 0.3269, 0.778, 0.461], ["H", "2i", 0.3465, 0.1292, 0.8406], ["H", "2i", 0.3628, 0.8704, 0.7825], ["H", "2i", 0.4229, 0.3036, 0.6402], ["H", "2i", 0.4508, 0.0469, 0.5907], ["H", "2i", 0.4367, 0.5885, 0.5401], ["H", "2i", 0.4257, 0.3754, -0.0157], ["Cl", "2i", 0.0665, 0.8099, 0.9288], ["Cl", "2i", 0.3045, 0.7059, 0.1239], ["Cl", "2i", 0.311, 0.0184, 0.1751]], "relaxed_in": "r²SCAN+rVV10", "before_relaxation": {"source": "a measured one from the Crystallography Open Database", "space_group": "P-1", "cell": {"a": 9.083, "b": 9.801, "c": 11.365, "alpha": 106.93, "beta": 111.64, "gamma": 92.19}, "sites": [["C", "2i", 0.0371, 0.1489, 0.4108], ["C", "2i", 0.0505, 0.0037, 0.3785], ["C", "2i", 0.0687, 0.642, 0.5784], ["C", "2i", 0.0716, 0.2459, 0.7406], ["C", "2i", 0.0749, 0.7135, 0.3199], ["C", "2i", 0.0878, 0.0993, 0.7133], ["C", "2i", 0.0974, 0.3941, 0.5101], ["C", "2i", 0.1072, 0.7993, 0.6418], ["C", "2i", 0.1645, 0.2606, 0.5036], ["C", "2i", 0.1666, 0.537, 0.5893], ["C", "2i", 0.1865, 0.8362, 0.096], ["C", "2i", 0.2004, 0.9644, 0.4427], ["C", "2i", 0.2092, 0.8155, 0.4116], ["C", "2i", 0.2335, 0.0461, 0.7677], ["C", "2i", 0.243, 0.8999, 0.734], ["C", "2i", 0.3138, 0.2221, 0.5649], ["C", "2i", 0.3293, 0.0771, 0.5365], ["C", "2i", 0.3382, 0.5745, 0.6837], ["C", "2i", 0.342, 0.358, 0.1373], ["C", "2i", 0.38, 0.5866, 0.8174], ["C", "2i", 0.3816, 0.3687, 0.2699], ["C", "2i", 0.4585, 0.5981, 0.6405], ["C", "2i", 0.4606, 0.3792, 0.0939], ["H", "2i", 0.0836, 0.6137, 0.2983], ["H", "2i", 0.1165, 0.843, 0.1471], ["H", "2i", 0.1619, 0.3181, 0.8011], ["H", "2i", 0.2326, 0.3359, 0.0763], ["H", "2i", 0.2994, 0.3534, 0.2997], ["H", "2i", 0.2986, 0.5714, 0.848], ["H", "2i", 0.3073, 0.7848, 0.4534], ["H", "2i", 0.3275, 0.1135, 0.8293], ["H", "2i", 0.3415, 0.8685, 0.7735], ["H", "2i", 0.4037, 0.2947, 0.6254], ["H", "2i", 0.43, 0.0522, 0.5815], ["H", "2i", 0.4315, 0.5914, 0.5497], ["H", "2i", 0.4332, 0.3704, 0.0025], ["Cl", "2i", 0.0631, 0.798, 0.9271], ["Cl", "2i", 0.3006, 0.7002, 0.122], ["Cl", "2i", 0.312, 0.003, 0.1573]]}}, "values": {"formation_energy_eV_per_atom": 0.003, "energy_above_hull_meV_per_atom": 183, "cohesive_energy_eV_per_atom": 5.42, "band_gap_eV": 0.25, "gap_is_direct": true, "least_direct_gap_eV": 0.25, "density_g_per_cm3": 1.52, "volume_Å3_per_atom": 11.06, "magnetic_order": "none", "covalent_groups_of_non_metals_per_formula_unit": {"C44H24": 1, "CHCl3": 2}, "dimensions_of_bonding": 0, "is_polar": false, "nearest_neighbours_Å": {"C–H": 1.08, "C–C": 1.39, "C–Cl": 1.77}, "neighbours": {"C1, C2, C6, C8, C9, C10, C12 and C18": "3 C at 1.39 to 1.48 Å", "C3 and C7": "3 C at 1.39 to 1.46 Å", "C4, C5, C13, C14, C15, C16, C17, C19, C20, C21, C22 and C23": "1 H at 1.08 to 1.09 Å and 2 C at 1.39 to 1.42 Å (C–C–C 119 to 123°)", "C11": "1 H at 1.09 Å and 3 Cl (2 at 1.77 and 1 at 1.78 Å)", "H1, H2, H3, H4, H5, H6, H7, H8, H9, H10, H11, H12 and H13": "1 C at 1.08 to 1.09 Å", "Cl1, Cl2 and Cl3": "1 C at 1.77 to 1.78 Å"}, "lowest_mixture_of_other_formulas": [{"formula": "C", "share_of_atoms": 0.526}, {"formula": "CH4", "space_group": "I-43m", "share_of_atoms": 0.321, "formation_energy_eV_per_atom": -0.258, "structure_is_from": "the Materials Project"}, {"formula": "HCl", "space_group": "Cmc2_1", "share_of_atoms": 0.154, "formation_energy_eV_per_atom": -0.632, "structure_is_from": "the Materials Project"}], "energy_above_that_mixture_meV_per_atom": 183}, "measured": ["Measured at 150 K: a = 9.083 Å, b = 9.801 Å, c = 11.365 Å, α = 106.93°, β = 111.64° and γ = 92.19° (Wehrmann et al., Journal of the American Chemical Society, 2019; COD 4128443). The relaxed volume is 2.8% smaller. In the measured cell, the relaxed fractional coordinates put every atom but H within 0.22 Å of its measured place, and every H within 0.28 Å. A measured place of H is often rough, above all where it was found with X-rays, which hardly see H and put it too near the atom that it is bonded to."], "notes_on_the_results": {"notes": ["DFT reaches this structure both by itself and after a learned potential has taken the relaxation's first steps. No distortion of lower symmetry was looked for, except any that an order of spins or orbitals brings, so the crystal may be unstable against one.", "With a gap as narrow as this crystal's, r²SCAN+rVV10 can put the wrong valley lowest, as it does in Ge.", "The strongest bonds, judged by their lengths, form separate C₄₄H₂₄ and CHCl₃ groups, and the shortest contact between those is H–H at 2.24 Å. That joins two of one kind of part, and not parts of different kinds. Between atoms other than H it is C–C at 3.10 Å.", "No moments survive from a start with parallel spins.", "The band gap is direct, at the zone-boundary point k = (0.5, 0.5, −0.5). The valence bands are as high at the zone-boundary point k = (0, 0.5, −0.5), to within 0.01 eV. Here k is in the reciprocal axes of the conventional cell.", "In r²SCAN+rVV10, a gap as narrow as this crystal's is often half the real one, or less."]}, "run_times": {"relaxation_and_ground_state": ["The learned potential PET-MAD, first guess at the structure, which DFT may not use (78 atoms): 45 s on 4 vCPUs (Intel Xeon).", "r²SCAN+rVV10 single point, 2 runs (78 atoms, 12 k-points, spin-polarised): 11 to 38 s each on 16 vCPUs.", "r²SCAN+rVV10 relaxation, 5 runs (78 atoms): from 15 s (12 k-points, 7 steps) to 1.7 min (36 k-points, 15 steps) on 16 vCPUs, summing to 3.9 min.", "r²SCAN+rVV10 single point with band energies, 2 runs (78 atoms, 36 k-points): 50 s (bands at 75 k-points) and 92 s (bands at 124 k-points) on 16 vCPUs (Intel Xeon).", "Together these used 1.9 vCPU-hours."]}}